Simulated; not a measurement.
{"formula": "Mg(NH3)2Br2", "space_group": "Pnma", "property": "band gap under pressure", "method": {"name": "r²SCAN+rVV10, from cells of slightly less and more volume with the shape and atoms relaxed, at 0 K", "program": "dft", "known_error": "In our tests of r²SCAN on nine mostly stiff crystals without moments, the gap's dE/d ln V was on average 1.0 eV from the measured one and its dE/dP 7 meV per GPa, though a soft crystal's error per GPa can be many times that."}, "notes": ["Its molecules, chains or layers are only weakly bound to one another, so the modulus, and any slope per GPa, is rough.", "The remaining notes are on the crystal's structure and ground state.", "The gap in r²SCAN+rVV10 is typically 20 to 30% too narrow, by our tests."], "caution": "Some of these results are doubtful; see the notes after them.", "values": {"gap_slope_with_pressure_meV_per_GPa": 120, "gap_slope_with_log_volume_eV": -2.5, "least_direct_gap_slope_with_log_volume_eV": -2.5, "hydrostatic_bulk_modulus_GPa": 20.9}, "structure": {"cell": {"a": 5.897, "b": 7.892, "c": 11.794}, "sites": [["Mg", "4c", 0.0018, 0.25, 0.0002], ["N", "4c", 0.2383, 0.25, 0.6236], ["N", "4c", 0.255, 0.25, 0.1291], ["H", "4c", 0.295, 0.25, 0.7051], ["H", "4c", 0.4172, 0.25, 0.0994], ["H", "8d", 0.1333, 0.1477, 0.6168], ["H", "8d", 0.2438, 0.1479, 0.1818], ["Br", "8d", 0.2227, 0.0017, 0.8857]], "relaxed_in": "r²SCAN+rVV10", "starting_structure": "a calculated one from the Materials Project"}, "ground_state": {"method": "r²SCAN+rVV10", "program": "dft", "energy_above_hull_meV_per_atom": 0, "band_gap_eV": 4.88, "magnetic_order": "none"}, "notes_on_the_results": {"notes": ["With 2% less and more volume (steps of 0.02 in ln V), and the shape and atoms relaxed, the pressure changes by +0.45 and −0.39 GPa, which is a bulk modulus of 20.9 GPa. Each 1% of volume changes a by 0.40%, b by 0.22% and c by 0.39%.", "The r²SCAN+rVV10 gap changes by +50 meV when squeezed and by −50 meV when stretched, so dE/d ln V is −2.50 eV and dE/dP is 119.7 meV per GPa.", "The gap stays direct, so the least direct gap has nearly the same slope.", "Its elastic constants didn't settle whether the structure is mechanically stable, and these results are for it with its symmetry kept."]}, "run_times": {"this_property": ["r²SCAN+rVV10 relaxation in a fixed cell, 6 runs (44 atoms, 80 k-points): from 15 s (1 step) to 39 s (5 steps) on 16 vCPUs, summing to 3.0 min.", "r²SCAN+rVV10 single point with band energies, 3 runs (44 atoms, 16 k-points, bands at 33 k-points): 12 to 13 s each on 16 vCPUs (AMD EPYC), summing to 38 s.", "Together these used 58 vCPU-minutes."]}}